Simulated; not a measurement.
{"fragment": "Sc(Me-amd)", "formula": "ScC4H9N2", "abbreviations": {"Me-amd": "N,N'-dimethylacetamidinate, C4H9N2"}, "face": "Al₃Sc(111)", "about": "Part of a network of reactions for the thermal atomic layer deposition of Al3Sc on itself. The slab was cut from the crystal at rev-vdW-DF2's lattice (a = 4.094 Å), and is 7.3 Å thick, with its lowest 50% of atoms held and Al and Sc outermost. In rev-vdW-DF2 it had the lowest surface energy of 9 endings of 5 low-index faces that aren't polar, each in its smallest cell, at chemical potentials midway between those of the film's equilibria with its two neighbouring solids. In rev-vdW-DF2's tests of this slab with Cl, CO and an adatom, a finer k-mesh than the energies' moved an energy of adsorption by up to 0.03 eV (2.3%), a wider cell (where the site was the same) by 0.04 eV (2.8%), and more held layers by 0.11 eV (7.6%), where the percentages are of those energies' mean size.", "method": "Plane-wave PAW DFT. rev-vdW-DF2 made the structures and vibrations, from starts that learned potentials proposed, and r²SCAN+rVV10, optB88-vdW and RPBE are single points on those structures. optB88-vdW is close kin to rev-vdW-DF2, so their agreement shows little, and RPBE has no dispersion, so it binds large fragments too weakly. A star marks what is adsorbed. Each fragment is alone in its cell on a clean face, where a film that grows is crowded and rough. Energies are electronic, with no zero-point energy unless they say so. The slab is Al48Sc16, with its lowest 32 atoms held, in a cell of 1.16 nm² by 25 Å, with a dipole correction. Its k-mesh is 2×2 shifted for structures and 3×3 shifted for energies, which are extrapolated from a Gaussian smearing of 0.2 eV. Each energy had a search for lower electronic states. rev-vdW-DF2's also tested for a magnet, and the other methods have spin only where it found one. Free molecules and solids were relaxed in rev-vdW-DF2 too, in cells and meshes of their own, and each method has one cutoff for them and the slab. Atoms count as bonded within 1.22 times the sum of their covalent radii plus 0.1 Å, and hollows of different stacking aren't told apart. Wavenumbers are with the slab held still, so by the reduced mass the stretch of a bond to one of its atoms is too low, by up to about half where that atom is much the lighter.", "search": "The learned potential PET-MAD relaxed 112 starts, which were made by docking it at random sites. It then tried 96 changes to the lowest. Another learned potential relaxed 144 more starts. DFT relaxed 5 of the proposed structures.", "known_errors": ["Against 9 binding energies of H, O and small molecules on Ru, Rh and Ir, derived from measurements, the mean absolute error was 0.33 eV (29% of the mean size) in rev-vdW-DF2, 0.49 (43%) in r²SCAN+rVV10, 0.33 (29%) in optB88-vdW and 0.29 (25%) in RPBE. In rev-vdW-DF2, all of them were too strong. RPBE's error is mostly that of NH₃ and two alkanes, which it binds too weakly or not at all. In rev-vdW-DF2, 7 differences between them of over 0.2 eV (0.61 on average) were 25% off, and 100% had the right sign. So rev-vdW-DF2 missed our pass mark (0.2 eV and 25%, with differences under 50% off and 85% right in sign). Trends between faces are barely tested. No measured case had a halogen, a precursor or a large ligand, or was on Mo or a compound.", "In all 26 whole reactions that were checked against tabulated enthalpies (of metal halides, carbonyls and RuO₄), all four methods put the way from the gaseous precursor to the film too far uphill, by a mean 1.6 to 1.9 eV a molecule (47% to 57% of the mean size). Their spread doesn't show this error, and how it's shared among the steps is unknown.", "A random 75 early fragments were searched again, about three times as hard and from another seed. In rev-vdW-DF2 that found a state over 0.1 eV lower (3% of a mean formation energy) in 6 of them, by at most 0.8 eV. The larger ones among them had had about 50 to 65 starts on PET-MAD, where later ones have 112."], "formation_energy_eV": {"reaction": "Sc(solid) + 4 CH4(g) + 2 NH3(g) → Sc(Me-amd)* + 6.5 H2(g)", "rev-vdW-DF2": 2.16, "r²SCAN+rVV10": 2.53, "optB88-vdW": 1.99, "RPBE": 3.7, "range": "1.71 eV, 66% of their mean size (0.54 eV without RPBE)", "signs": "agree"}, "in_rev-vdW-DF2": {"bonded": "Sc to 3 Al", "bonds_to_the_slab_Å": {"Sc1–Al(s)": [2.8, 2.89, 2.9]}, "own_bonds_Å": {"Sc1–N6": 2.12, "C2–N6": 1.45, "Sc1–C7": 2.46, "N6–C7": 1.35, "C7–C8": 1.5, "Sc1–N12": 2.11, "C7–N12": 1.35, "N12–C13": 1.45}, "bader_charge_e": 0.85, "bader_charges_e": {"Sc1": 1.52, "C2": 0.33, "N6": -1.2, "C7": 0.93, "C8": 0.0, "N12": -1.2, "C13": 0.34}, "work_function_eV": {"clean": 4.43, "with_it": 3.47}, "largest_move_of_a_slab_atom_Å": 0.16, "wavenumbers_cm-1": "28 40 53 59 66 71 121 154 162 178 195 227 252 296 343 385 532 560 567 787 932 1001 1044 1072 1083 1112 1133 1190 1338 1361 1386 1403 1408 1436 1444 1447 1448 1454 1468 2849 2871 2906 2927 2934 2991 2995 3009 3055", "poses_and_their_eV_above_it_on_the_structures_mesh": [["Sc to 3 Al", 0.0], ["Sc to 3 Al and 1 Sc; N to 1 Sc", 0.14]], "structure_Å": "Sc1 0.00 0.00 2.16; C2 2.54 1.73 3.46; H3 3.27 0.97 3.13; H4 2.63 2.60 2.77; H5 2.85 2.07 4.46; N6 1.22 1.15 3.45; C7 0.13 1.89 3.72; C8 0.19 3.34 4.09; H9 1.14 3.61 4.56; H10 -0.64 3.62 4.75; H11 0.09 3.94 3.16; N12 -1.03 1.23 3.53; C13 -2.31 1.92 3.64; H14 -2.37 2.81 2.98; H15 -3.11 1.23 3.34; H16 -2.51 2.25 4.67; Al(s) 0.00 1.61 -0.14; Al(s) 1.52 -1.01 -0.09; Al(s) -1.50 -1.00 -0.09"}, "run_times": ["a search for a fragment's poses with the learned potential PET-MAD (80 atoms): 740 s on 16 vCPUs (Intel Xeon).", "relaxations with a learned potential, and not DFT (80 atoms): 32 s on one shared H100.", "rev-vdW-DF2 relaxation of a slab, 6 runs (64 to 80 atoms): 17 to 330 s each on 16 vCPUs (AMD EPYC).", "rev-vdW-DF2 single point on a slab, with a search for lower electronic states, 3 runs (64 to 80 atoms): 14 to 406 s each on 16 vCPUs (AMD EPYC, Intel Xeon).", "r²SCAN+rVV10 single point on a slab, with a search for lower electronic states, 2 runs (64 to 80 atoms): 59 to 119 s each on 16 vCPUs (AMD EPYC).", "optB88-vdW single point on a slab, with a search for lower electronic states, 2 runs (64 to 80 atoms): 23 to 131 s each on 16 vCPUs (AMD EPYC, Intel Xeon).", "RPBE single point on a slab, with a search for lower electronic states, 2 runs (64 to 80 atoms): 12 to 40 s each on 16 vCPUs (AMD EPYC).", "rev-vdW-DF2 force constants of an adsorbate by finite differences in the DFT code, 3 runs (80 atoms): 364 to 945 s each on 16 vCPUs (AMD EPYC, Intel Xeon)."]}